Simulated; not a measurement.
{"formula": "CoRu", "space_group": "Pmma", "property": "dilute substitutional solute", "of": {"solute": "Al"}, "method": {"name": "r²SCAN supercell, relaxed in a fixed cell and corrected for its strain", "program": "dft", "known_error": "In pure non-magnetic metals, plain r²SCAN missed 22 measured heats of solution by 0.13 eV on average and up to 0.5, 32 changes of volume by 0.6 Å³ and up to 3.8, with transition metals' the worst, and 18 bindings with a vacancy by 0.07 eV and up to 0.2, and all three heats at saturation were 0.3 to 0.7 eV too high; no compound was checked; no magnet was checked in this functional."}, "notes": ["One atom of Al took the place of one of Ru or Co in an antiferromagnetic supercell of 64 atoms that repeats every 9.8 Å, and the atoms were relaxed in the fixed cell. Each of two unlike sites was calculated.", "No site between the atoms was calculated. Each relaxation kept its starting symmetry, so a lower form with less would have been missed. Zero-point motion and the entropy of vibrations are left out.", "The remaining notes are on the crystal's structure and ground state.", "r²SCAN puts the magnetic metals Cr, Fe and Co too low in energy beside many of their compounds, so one that has been made can seem unstable, most of all where that element is among its competing phases.", "r²SCAN can give a metal moments that are too large, or that the real one lacks, and can choose the wrong order."], "values": {"replaces": "Ru", "heat_of_solution_from_its_element_eV": -1.1, "chemical_potential_of_the_replaced_atom_for_that_heat_from_its_element_eV": 0.0, "heat_of_solution_at_saturation_eV": 0.32, "change_of_volume_Å3_per_solute_atom": 0.0}, "structure": {"cell": {"a": 4.134, "b": 2.654, "c": 4.422}, "sites": [["Co", "2e", 0.25, 0, 0.1644], ["Ru", "2f", 0.25, 0.5, 0.6747]], "relaxed_in": "r²SCAN", "starting_structure": "an ordered model of a disordered alloy, made by putting other elements into a structure from the Materials Project or the Crystallography Open Database and relaxing it with the learned potential PET-OMat"}, "ground_state": {"method": "r²SCAN", "program": "dft", "energy_above_hull_meV_per_atom": 183, "magnetic_order": "antiferromagnetic"}, "notes_on_the_results": {"notes": ["Its heat of solution on Ru is −1.10 eV, counted from fcc Al (space group Fm-3m), so dissolving it gives off heat. That is for the growth of the host that favours the solute most, with a chemical potential, counted from the element at 0 K, of 0.00 eV for Ru, in equilibrium with elemental Co. It would be −1.10 eV on Co, in the growth that favours each. At saturation the heat on Ru is 0.32 eV, with chemical potentials, counted from the elements at 0 K, of −1.42 eV for Al and 0.00 eV for Ru, in equilibrium with elemental Co and solid RuAl from the Materials Project. The higher that is, the less dissolves. The host lies 183 meV per atom above its competing phases, which set the chemical potentials. Its own atoms' are on average that much higher, and one element's may be several times that, which would shift the heats.", "Relaxing moves the nearest atoms: 8 Co by 0.01 Å outwards on average; 4 Ru by 0.01 Å outwards on average. By the cell's stress and the host's bulk modulus, each atom of Al would hardly change the crystal's volume, by 0.0 Å³. The Al itself has next to no moment. The cell has a net moment of 0.66 μB."]}, "run_times": {"this_property": ["Choice of a supercell: 3 s on 16 vCPUs (AMD EPYC).", "r²SCAN single point, 3 runs (8 atoms, 1,728 k-points, spin-polarised): 17 to 21 s each on 16 vCPUs (AMD EPYC), summing to 58 s.", "r²SCAN single point, 2 runs (64 atoms, 6×6×6 k-mesh, spin-polarised): 5.5 to 5.9 min each on 32 vCPUs (AMD EPYC).", "r²SCAN relaxation in a fixed cell, 4 runs (64 atoms, 3×3×3 k-mesh, spin-polarised, 4 steps): 2.1 to 2.8 min each on 16 vCPUs (AMD EPYC), summing to 9.8 min.", "Together these used 9.0 vCPU-hours.", "Its runs, timed or not, include those on the perfect crystal, but not any shared ones behind its elements' energies and its competing phases."]}}